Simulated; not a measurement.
{"formula": "RhSnTe", "space_group": "P2_1/c", "property": "Seebeck coefficient against doping and temperature", "of": {"carriers": "electrons"}, "method": {"name": "Boltzmann equation at a constant relaxation time, on r²SCAN's bands with spin–orbit coupling", "program": "The DFT code and BoltzTraP2 26.3.1", "known_error": "In our tests on 18 doped crystals with gaps under 1 eV in r²SCAN, it missed 76 measured coefficients by 24 μV/K in the median, and nine in ten by under 100."}, "notes": ["BoltzTraP2 interpolated the bands from 622 k-points that symmetry leaves distinct, and misses further points near the edges by about 3 meV.", "The undoped values hang on the gap, and the coefficient above all on the assumption that electrons and holes have the same relaxation time.", "Each mass is that of one parabolic band with as many electrons and the same conductivity or Seebeck coefficient. Those are of the electrons alone, and count the undoped crystal's own among them.", "The values without an axis are for grains of all orientations side by side. In so low a symmetry the axes are the conductivity's principal ones, which are found anew at each doping and temperature.", "While one sign of carrier conducts, the coefficient depends on how the relaxation time changes with energy, and not on its length. The second set of values has scattering in proportion to the density of states, which in doped crystals missed measurements by more, nearly always falling short, and sometimes had the wrong sign.", "Doping only moves the Fermi level in the static crystal's bands, which is crude at 10²¹ per cm³. Phonon drag and polarons are left out, and whether the crystal can be so doped or so heated isn't calculated."], "caution": "Some of these results are doubtful; see the notes after them.", "structure": {"cell": {"a": 6.723, "b": 6.642, "c": 6.815, "beta": 116.92}, "sites": [["Rh", "4e", 0.234, 0.0024, 0.2162], ["Sn", "4e", 0.1506, 0.6517, 0.3344], ["Te", "4e", 0.3441, 0.1283, 0.6316]], "relaxed_in": "r²SCAN", "starting_structure": "a calculated one from the Open Quantum Materials Database"}, "values": {"net_doping_per_cm3": [1e+18, 1e+19, 1e+20, 1e+21], "seebeck_coefficient_microvolt_per_K": {"300 K": [-398, -239, -123, -61], "600 K": [-9, -254, -231, -108], "900 K": [12, -42, -246, -140]}, "seebeck_coefficient_with_scattering_by_density_of_states_microvolt_per_K": {"300 K": [-298, -141, -30, -20], "600 K": [14, -133, -91, -28], "900 K": [23, -2, -105, -46]}, "seebeck_coefficient_by_axis_microvolt_per_K": {"best conducting": {"300 K": [-392, -229, -107, -57], "600 K": [42, -232, -234, -101], "900 K": [51, -5, -255, -150]}, "second": {"300 K": [-413, -247, -128, -67], "600 K": [0, -294, -210, -118], "900 K": [15, -34, -242, -134]}, "third": {"300 K": [-391, -246, -140, -58], "600 K": [-87, -238, -251, -104], "900 K": [-37, -90, -239, -135]}}, "conductivity_over_relaxation_time_1e18_per_ohm_m_s": {"300 K": [0.071, 0.68, 6.3, 48], "600 K": [0.57, 0.8, 5.6, 44], "900 K": [2.7, 2.7, 5.3, 39]}, "conductivity_over_relaxation_time_by_axis_1e18_per_ohm_m_s": {"best conducting": {"300 K": [0.092, 0.86, 7.3, 54], "600 K": [0.66, 0.88, 6.0, 48], "900 K": [2.9, 2.9, 5.6, 43]}, "second": {"300 K": [0.07, 0.67, 6.6, 51], "600 K": [0.53, 0.8, 5.8, 47], "900 K": [2.7, 2.7, 5.4, 41]}, "third": {"300 K": [0.053, 0.5, 4.9, 40], "600 K": [0.5, 0.71, 4.9, 37], "900 K": [2.5, 2.6, 5.0, 34]}}, "undoped_seebeck_coefficient_microvolt_per_K": {"300 K": 72, "600 K": 33, "900 K": 18}, "undoped_seebeck_coefficient_with_scattering_by_density_of_states_microvolt_per_K": {"300 K": 89, "600 K": 38, "900 K": 26}, "undoped_seebeck_coefficient_by_axis_microvolt_per_K": {"best conducting": {"300 K": 229, "600 K": 82, "900 K": 57}, "second": {"300 K": -66, "600 K": 41, "900 K": 20}, "third": {"300 K": -124, "600 K": -44, "900 K": -31}}, "undoped_conductivity_over_relaxation_time_1e18_per_ohm_m_s": {"300 K": 0.018, "600 K": 0.57, "900 K": 2.7}, "undoped_conductivity_over_relaxation_time_by_axis_1e18_per_ohm_m_s": {"best conducting": {"300 K": 0.028, "600 K": 0.68, "900 K": 2.9}, "second": {"300 K": 0.014, "600 K": 0.53, "900 K": 2.7}, "third": {"300 K": 0.013, "600 K": 0.5, "900 K": 2.5}}, "undoped_carriers_of_each_sign_per_cm3": {"300 K": 1.1e+17, "600 K": 4.4e+18, "900 K": 2.6e+19}, "fermi_level_above_the_conduction_band_bottom_eV": {"300 K": [-0.05, 0.02, 0.12, 0.28], "600 K": [-0.1, -0.06, 0.07, 0.26], "900 K": [-0.11, -0.09, 0.01, 0.23]}, "conductivity_mass_in_electron_masses": {"300 K": [0.41, 0.42, 0.45, 0.59], "600 K": [0.48, 0.48, 0.51, 0.64], "900 K": [0.58, 0.58, 0.6, 0.72]}, "seebeck_mass_in_electron_masses": {"300 K": [0.56, 0.62, 1.0, 2.1], "600 K": [1.1, 1.1, 1.4, 2.0], "900 K": [1.5, 1.5, 1.6, 1.9]}, "highest_power_factor_over_relaxation_time_1e10_W_per_m_K2_s": {"300 K": 19, "600 K": 52, "900 K": 77}, "doping_at_that_power_factor_per_cm3": {"300 K": 6e+20, "600 K": 7e+20, "900 K": 9e+20}, "seebeck_coefficient_at_that_power_factor_microvolt_per_K": {"300 K": -77, "600 K": -124, "900 K": -150}, "with_a_coefficient_of_at_least_100_microvolt_per_K": {"highest_power_factor_over_relaxation_time_1e10_W_per_m_K2_s": {"300 K": 16}, "doping_at_that_power_factor_per_cm3": {"300 K": 3e+20}, "seebeck_coefficient_at_that_power_factor_microvolt_per_K": {"300 K": -101}}, "gap_of_these_bands_eV": 0.22}, "ground_state": {"method": "r²SCAN", "program": "dft", "energy_above_hull_meV_per_atom": 0, "magnetic_order": "none"}, "notes_on_the_results": {"notes": ["The undoped crystal's own electrons and holes change the coefficient by 10 μV/K or more up to 10¹⁸ per cm³ at 300 K, up to 10¹⁹ at 600 K and up to 10²⁰ at 900 K, and the second set's often at heavier doping and lower temperature too. Those values, of which some even have their sign reversed, hang on the gap, and on giving electrons and holes the same relaxation time. r²SCAN usually makes a gap too narrow. HSE06 gives these bands a gap of 0.49 eV.", "The bands have a gap of 0.22 eV, against a gap of 0.24 eV without spin–orbit coupling.", "Within 0.3 eV of their bottom, the conduction bands have minima at the zone-boundary point k = (0.5, 0.5, −0.5) (one valley), at the zone-boundary point k = (0.5, 0.5, −0.5) (one valley, 0.06 eV higher), at a point near k = (0.17, 0.45, 0.3) (2 valleys, 0.16 eV higher) and at the zone-boundary point k = (0.5, 0, 0) (one valley, 0.25 eV higher). Here k is in the reciprocal axes of the conventional cell. Valleys with a barrier of under 15 meV between them count as one.", "The highest power factor is sought among the dopings of 10¹⁷ to 10²¹ per cm³ that give the coefficient the carriers' own sign, and leave the Fermi level within 0.5 eV of the gap. At 300 K its coefficient is under 100 μV/K in size, so the carriers' own conduction of heat would leave a poor thermoelectric.", "The remaining notes are on the crystal's structure and ground state.", "Learned potentials relaxed some other structures of this formula and put them higher, and DFT didn't calculate them, so one may still be lower.", "In r²SCAN, a gap as narrow as this crystal's is often half the real one, or less."]}, "run_times": {"this_property": ["r²SCAN+SOC single point with band energies, 6 runs (12 atoms, 72 k-points): from 30 s (bands at 52 k-points) to 2.6 min (bands at 145 k-points) on 16 vCPUs, summing to 7.1 min.", "BoltzTraP2, band interpolation and Boltzmann transport (12 atoms, 10 bands, 622 irreducible k-points): 19 s on 4 vCPUs (Intel Xeon).", "BoltzTraP2, band interpolation and search for valleys (12 atoms, 10 bands, 622 irreducible k-points): 17 s on 4 vCPUs (Intel Xeon).", "Together these used 1.9 vCPU-hours."]}}